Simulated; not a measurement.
{"formula": "HgIn", "space_group": "R-3m", "property": "phonon spectrum", "method": {"name": "harmonic phonons by finite displacements in r²SCAN", "program": "The DFT code for the forces and phonopy 4.13 for the interpolation, with our own scripts for the force constants and sums", "known_error": "In our tests on crystals that r²SCAN makes metals without moments, the entropy at 298 K was typically 2% from the measured one and at worst 13% too low (13 crystals), the highest optical frequency at Γ, without any longitudinal shift, typically 4% and at worst 14% (14), and the zone's boundary wasn't tested."}, "notes": ["The force constants are from frozen waves at 8 distinct wavevectors, on a superlattice that is at least 12 Å across. The softest waves were calculated again with more k-points.", "The electrons are smeared by 0.15 eV, which weakens any anomaly that comes from the Fermi surface.", "The sums over the modes are given whether or not the crystal survives to each temperature, and leave out anharmonicity, thermal expansion and the electrons' part.", "The k-points can move a metal's low modes far: in our tests a denser mesh raised one by half in one metal, and made a large imaginary one real in another.", "An instability that the Fermi surface causes between the calculated wavevectors could be missed, as could a weak one to a uniform strain.", "The Debye temperature is that of a Debye spectrum with the same mean frequency, and can lie far from the usual one, which rests on the sound waves.", "The dispersion's lines are in the reciprocal axes of the conventional cell, and run from Γ up to the wave that doubles the primitive cell. A point with * is interpolated, which is least sure for the lowest branches, and can make a real mode imaginary.", "Wavevectors q are in the reciprocal axes of the conventional cell.", "The values leave out spin–orbit coupling."], "caution": "The crystal's structure or ground state is in some doubt; see the notes after the results.", "structure": {"cell": {"a": 3.714, "c": 12.943}, "sites": [["Hg", "3a", 0, 0, 0], ["In", "3b", 0, 0, 0.5]], "relaxed_in": "r²SCAN", "starting_structure": "a measured one from the Crystallography Open Database"}, "values": {"has_imaginary_modes": false, "highest_frequency_cm-1": 121, "optical_frequencies_at_gamma_cm-1": [64, 64, 121], "frequencies_at_zone_boundary_cm-1": {"q = (0, 1/2, 1)": [14, 17, 22, 74, 107, 115], "q = (0, 0, 3/2)": [41, 41, 42, 42, 71, 96], "q = (1/2, 0, 1/2)": [43, 43, 61, 70, 78, 82]}, "dispersion_cm-1": {"(ζ, 0, 0)": {"ζ = 0": [0, 0, 0, 64, 64, 121], "ζ = 3/8*": [25, 41, 60, 62, 77, 103], "ζ = 3/4": [19, 41, 46, 60, 78, 103], "ζ = 9/8*": [20, 30, 46, 60, 67, 106], "ζ = 3/2": [14, 17, 22, 74, 107, 115]}, "(ζ, ζ, 0)": {"ζ = 0": [0, 0, 0, 64, 64, 121], "ζ = 1/6*": [11, 47, 49, 64, 70, 107], "ζ = 1/4": [15, 56, 57, 72, 74, 104], "ζ = 1/3*": [18, 43, 45, 76, 94, 105], "ζ = 1/2": [14, 17, 22, 74, 107, 115]}, "(0, 0, ζ)": {"ζ = 0": [0, 0, 0, 64, 64, 121], "ζ = 3/8*": [10, 10, 22, 62, 62, 119], "ζ = 3/4*": [21, 21, 43, 58, 58, 112], "ζ = 9/8*": [31, 31, 50, 50, 61, 103], "ζ = 3/2": [41, 41, 42, 42, 71, 96]}}, "density_of_states": {"bin_width_cm-1": 10, "percent_of_modes": [1, 10, 12, 10, 10, 10, 10, 9, 4, 7, 14, 3, 0]}, "mean_frequency_cm-1": 59, "mean_frequency_by_element_cm-1": {"Hg": 51, "In": 68}, "debye_temperature_of_the_mean_frequency_K": 114, "widest_gap_cm-1": 0, "zero_point_energy_meV_per_atom": 11.0, "vibrational_free_energy_meV_per_atom": {"50 K": 7, "100 K": -7, "200 K": -52, "298 K": -109, "600 K": -329, "1000 K": -680}, "vibrational_entropy_J_per_K_mol_atoms": {"50 K": 19.1, "100 K": 34.0, "200 K": 50.6, "298 K": 60.5, "600 K": 77.8, "1000 K": 90.6}, "isochoric_heat_capacity_J_per_K_mol_atoms": {"50 K": 19.2, "100 K": 23.2, "200 K": 24.5, "298 K": 24.7, "600 K": 24.9, "1000 K": 24.9}, "isochoric_specific_heat_at_298_K_J_per_g_K": 0.157, "mean_on_site_force_constant_N_per_m": {"Hg": 40, "In": 37}, "rms_displacement_along_one_axis_at_298_K_Å": {"Hg": 0.209, "In": 0.217}, "rms_displacement_along_one_axis_at_0_K_Å": {"Hg": 0.049, "In": 0.056}, "rms_displacement_by_axis_at_298_K_Å": {"Hg": {"c": 0.18, "perpendicular to c": 0.222}, "In": {"c": 0.183, "perpendicular to c": 0.232}}}, "ground_state": {"method": "r²SCAN", "program": "dft", "energy_above_hull_meV_per_atom": 0, "magnetic_order": "none"}, "notes_on_the_results": {"notes": ["The zone's boundary is listed only where a wave doubles the cell. The softest mode there has 63% of its kinetic energy on Hg and 37% on In, and moves the atoms mostly perpendicular to c.", "The spectrum has no gap wider than 6 cm⁻¹.", "The remaining notes are on the crystal's structure and ground state.", "Its volume ends 6% larger than in the measured structure from which it began, which is beyond the usual error."]}, "run_times": {"this_property": ["r²SCAN single point, 2 runs (2 atoms): 32 s (5,600 k-points) and 64 s (15,488 k-points) on 4 vCPUs (Intel Xeon).", "r²SCAN single point, 23 runs: from 13 s (2 atoms, 5,600 k-points) to 3.0 min (8 atoms, 1,400 k-points) on 16 vCPUs, summing to 25 min.", "phonopy, phonon spectrum and thermal properties from given force constants (2 atoms): 2 s on 4 vCPUs (Intel Xeon).", "phonopy, phonon density of states from given force constants (2 atoms): 2 s on 4 vCPUs (Intel Xeon).", "phonopy, phonon dispersion from given force constants (2 atoms): 2 s on 4 vCPUs (Intel Xeon).", "Together these used 6.8 vCPU-hours."]}}